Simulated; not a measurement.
{"material": "amorphous Hf₀.₆La₀.₄O₁.₅₄N₀.₁₇ on 4H-SiC", "family": "amorphous insulators on GaN and silicon carbide", "design": {"channel": "4H-SiC", "host": "Hf", "guest": "La", "share": 0.4, "nitrogen": 0.1}, "what": "one cell of amorphous Hf₀.₆La₀.₄O₁.₅₄N₀.₁₇", "formula": "Hf21La14N6O54", "method": "Quenched from the melt with the learned potential PET-MAD, which also gave the vibrations, and relaxed with its cell in r²SCAN (our DFT code). The gap with vibrations is from one snapshot, so its difference from the gap at rest is noisy. A gap is at Γ. It passes over one filled level for every 20 anions, and up to as many empty ones that are spread over fewer than ten atoms. The optical permittivity is from r²SCAN in VASP.", "check_against_measurements": {"summary": "Barriers for holes were compared with 18 photoemission values from three groups, mostly of simple oxides on GaN. A change of insulator within one group's values was 0.63 eV off, against 1.03 eV for predicting no change, but among the metal oxides alone it was hardly better than predicting no change. Barriers for electrons failed the same check (1.6 eV off, no better than no change), and oxynitrides, the interface's own dipole and the other properties are unchecked.", "properties": {"barrier for holes": {"bar": "missed, with an error in a change of 0.63 eV, where 0.5 was allowed and predicting no change gives 1.03", "least_change_taken_as_resolved": "0.65 eV"}}, "failed": {"barrier for electrons": "an error in a change of 1.63 eV, against a bar of 0.50 and 1.60 for predicting no change"}}, "known_limit": "Against 12 measured cases on GaN and SiC, ten of this method's conduction edges were within about 0.8 eV, as often high as low. MgO's was about 3 eV too low, and that of an oxide of Al and Ti 1.5 eV too high. So a change in the barrier for electrons between insulators was no better than predicting none.", "caveats": ["By our own rule, a cell is partly crystallised if its cations' strongest Bragg peak is over half a perfect crystal's. Glassy ones have 0.15 to 0.4 of it, and some lie between.", "The hybrid's gaps of these glasses can miss those of real films by about 2 eV either way. Silica's is 9.9 eV against a measured 8.9 (Afanas'ev and Stesmans, 2000), and MgO's barriers on GaN are 2.3 eV for holes and 0.1 for electrons, against a measured 1.2 and 2.8 (Supardan and colleagues, 2019)."], "quench_ps": 14.1, "partly_crystallised": false, "density_g_cm3": 7.762, "optical_permittivity_zz": 4.368, "gap_ev": {"r2scan": 3.659, "hse06": 4.586, "dielectric_dependent_pbe0": 5.153, "dielectric_dependent_pbe0_with_vibrations": 4.747}, "cations": {"Hf": {"anions_around": 5.81, "median_bond_angstrom": 2.076}, "La": {"anions_around": 7.071, "median_bond_angstrom": 2.528}}, "largest_force_left_ev_angstrom": 0.02, "structure_from_learned_potential": {"lattice_angstrom": [[11.197, 0.0, 0.0], [0.0, 11.197, 0.0], [0.0, 0.0, 11.197]], "sites_fractional": [["O", 0.6422, 0.0515, 0.5044], ["Hf", 0.7364, 0.878, 0.9727], ["O", 0.8134, 0.311, 0.6627], ["N", 0.0428, 0.1956, 0.734], ["Hf", 0.9394, 0.4421, 0.4123], ["O", 0.5717, 0.8137, 0.4343], ["O", 0.6066, 0.6089, 0.5929], ["O", 0.2803, 0.4454, 0.0548], ["O", 0.9643, 0.2551, 0.4427], ["O", 0.8396, 0.069, 0.6045], ["O", 0.3429, 0.0692, 0.2703], ["N", 0.8577, 0.8578, 0.1027], ["O", 0.558, 0.8747, 0.0026], ["Hf", 0.9171, 0.4048, 0.1156], ["Hf", 0.2344, 0.195, 0.7224], ["Hf", 0.6949, 0.4481, 0.6317], ["O", 0.8064, 0.3724, 0.2614], ["La", 0.4437, 0.1737, 0.4965], ["O", 0.3375, 0.5753, 0.5885], ["O", 0.5814, 0.4857, 0.7869], ["Hf", 0.901, 0.0367, 0.1454], ["Hf", 0.1555, 0.6064, 0.5989], ["Hf", 0.2309, 0.948, 0.5899], ["La", 0.6082, 0.4588, 0.2273], ["O", 0.7941, 0.382, 0.9633], ["O", 0.5715, 0.5323, 0.0322], ["O", 0.8168, 0.1526, 0.8388], ["O", 0.809, 0.5325, 0.7577], ["N", 0.1984, 0.1356, 0.5447], ["O", 0.4848, 0.7894, 0.7173], ["La", 0.865, 0.7318, 0.7168], ["Hf", 0.6822, 0.6674, 0.4303], ["O", 0.4064, 0.967, 0.5528], ["La", 0.1664, 0.8214, 0.8575], ["O", 0.0038, 0.7083, 0.5631], ["O", 0.8533, 0.7846, 0.3747], ["La", 0.2252, 0.9146, 0.1802], ["La", 0.7395, 0.2263, 0.3984], ["O", 0.8564, 0.9004, 0.8369], ["O", 0.3325, 0.7249, 0.2143], ["O", 0.6124, 0.2871, 0.5789], ["O", 0.1741, 0.6451, 0.4159], ["La", 0.4484, 0.02, 0.8937], ["La", 0.44, 0.7075, 0.0298], ["N", 0.3551, 0.1759, 0.0151], ["O", 0.0693, 0.3493, 0.2085], ["La", 0.4447, 0.3601, 0.9079], ["Hf", 0.7155, 0.5442, 0.9246], ["La", 0.1602, 0.2035, 0.3326], ["O", 0.8934, 0.2152, 0.0854], ["O", 0.0583, 0.9557, 0.6923], ["La", 0.3826, 0.7203, 0.4168], ["O", 0.9702, 0.5479, 0.2674], ["Hf", 0.5679, 0.8982, 0.603], ["La", 0.1809, 0.5631, 0.2069], ["O", 0.8469, 0.5761, 0.0615], ["Hf", 0.4283, 0.2018, 0.184], ["O", 0.7346, 0.0495, 0.0437], ["Hf", 0.8065, 0.9467, 0.4577], ["Hf", 0.1997, 0.5248, 0.9141], ["O", 0.0571, 0.7682, 0.2349], ["O", 0.5289, 0.582, 0.3676], ["Hf", 0.721, 0.2178, 0.9866], ["O", 0.0557, 0.46, 0.5508], ["Hf", 0.4597, 0.6156, 0.7118], ["O", 0.2075, 0.8846, 0.4177], ["Hf", 0.9618, 0.0472, 0.82], ["Hf", 0.8762, 0.7034, 0.1947], ["Hf", 0.0095, 0.128, 0.5687], ["O", 0.3088, 0.8774, 0.9852], ["N", 0.3584, 0.5955, 0.8612], ["O", 0.3202, 0.3129, 0.2646], ["O", 0.2737, 0.0242, 0.7667], ["Hf", 0.698, 0.162, 0.697], ["O", 0.5785, 0.2791, 0.0867], ["O", 0.0722, 0.0642, 0.2056], ["La", 0.9698, 0.391, 0.7708], ["O", 0.7426, 0.8241, 0.5812], ["N", 0.784, 0.5004, 0.4766], ["O", 0.0401, 0.4194, 0.9774], ["O", 0.2249, 0.7799, 0.6556], ["Hf", 0.0499, 0.7927, 0.411], ["O", 0.0899, 0.5915, 0.7723], ["O", 0.5532, 0.2465, 0.3241], ["O", 0.1584, 0.6661, 0.0159], ["O", 0.9869, 0.9654, 0.4613], ["O", 0.2211, 0.3438, 0.835], ["O", 0.3982, 0.2437, 0.6852], ["O", 0.6011, 0.2207, 0.8478], ["La", 0.1533, 0.2402, 0.0268], ["O", 0.6089, 0.0074, 0.7413], ["O", 0.8116, 0.0474, 0.3034], ["O", 0.0513, 0.0278, 0.9676], ["O", 0.7164, 0.6442, 0.252], ["O", 0.7158, 0.7163, 0.8879]]}, "structure_after_r2scan": {"lattice_angstrom": [[11.218, -0.128, 0.337], [-0.128, 11.214, -0.18], [0.337, -0.18, 11.308]], "sites_fractional": [["O", 0.6352, 0.0291, 0.4529], ["Hf", 0.7349, 0.8877, 0.9937], ["O", 0.8133, 0.324, 0.6934], ["N", 0.0353, 0.1971, 0.7407], ["Hf", 0.9697, 0.441, 0.4219], ["O", 0.5743, 0.7837, 0.4426], ["O", 0.6574, 0.6264, 0.6088], ["O", 0.2904, 0.4546, 0.0503], ["O", 0.9771, 0.2602, 0.4541], ["O", 0.8225, 0.0972, 0.5726], ["O", 0.3431, 0.0559, 0.2705], ["N", 0.8542, 0.8627, 0.1175], ["O", 0.5559, 0.9087, 0.0035], ["Hf", 0.9191, 0.4109, 0.1278], ["Hf", 0.2287, 0.1947, 0.7262], ["Hf", 0.7078, 0.4456, 0.6324], ["O", 0.7655, 0.3555, 0.2129], ["La", 0.4604, 0.1551, 0.5076], ["O", 0.3339, 0.5955, 0.583], ["O", 0.5505, 0.4617, 0.7325], ["Hf", 0.9215, 0.0441, 0.1372], ["Hf", 0.1491, 0.6156, 0.6063], ["Hf", 0.2216, 0.9454, 0.5911], ["La", 0.579, 0.4459, 0.2188], ["O", 0.81, 0.3835, 0.9647], ["O", 0.5742, 0.5172, 0.0171], ["O", 0.81, 0.139, 0.8405], ["O", 0.8021, 0.5413, 0.7753], ["N", 0.2001, 0.1328, 0.5497], ["O", 0.5026, 0.7906, 0.7226], ["La", 0.8286, 0.7423, 0.708], ["Hf", 0.6816, 0.6391, 0.4237], ["O", 0.3968, 0.941, 0.5437], ["La", 0.1542, 0.8211, 0.8711], ["O", 0.9949, 0.7089, 0.5735], ["O", 0.8448, 0.7761, 0.3815], ["La", 0.2317, 0.9078, 0.1755], ["La", 0.7404, 0.2357, 0.3823], ["O", 0.8456, 0.8996, 0.8481], ["O", 0.3459, 0.7187, 0.2067], ["O", 0.6328, 0.2777, 0.5731], ["O", 0.1572, 0.63, 0.4151], ["La", 0.4415, 0.0241, 0.8775], ["La", 0.457, 0.7163, 0.0062], ["N", 0.3555, 0.1667, 0.0119], ["O", 0.0553, 0.3588, 0.247], ["La", 0.4512, 0.3606, 0.8961], ["Hf", 0.7371, 0.5526, 0.9469], ["La", 0.1628, 0.1923, 0.3409], ["O", 0.9289, 0.2202, 0.0725], ["O", 0.0327, 0.9643, 0.6827], ["La", 0.3797, 0.7212, 0.4076], ["O", 0.956, 0.549, 0.2653], ["Hf", 0.5649, 0.8944, 0.5917], ["La", 0.1741, 0.5714, 0.1983], ["O", 0.8651, 0.5856, 0.0595], ["Hf", 0.4287, 0.1844, 0.1765], ["O", 0.755, 0.0621, 0.0576], ["Hf", 0.8025, 0.956, 0.441], ["Hf", 0.2115, 0.5279, 0.9115], ["O", 0.0558, 0.7683, 0.2387], ["O", 0.5285, 0.5552, 0.3928], ["Hf", 0.7284, 0.2232, 0.9934], ["O", 0.0529, 0.4626, 0.5745], ["Hf", 0.4654, 0.6139, 0.6958], ["O", 0.2026, 0.8689, 0.4243], ["Hf", 0.961, 0.0465, 0.8296], ["Hf", 0.8737, 0.7078, 0.2001], ["Hf", 0.0037, 0.1258, 0.576], ["O", 0.3124, 0.8738, 0.9767], ["N", 0.3732, 0.596, 0.8508], ["O", 0.307, 0.297, 0.2317], ["O", 0.2546, 0.0233, 0.7663], ["Hf", 0.7034, 0.1739, 0.7028], ["O", 0.5737, 0.2694, 0.0847], ["O", 0.0923, 0.0686, 0.1954], ["La", 0.9746, 0.3971, 0.7917], ["O", 0.7437, 0.8686, 0.5909], ["N", 0.7939, 0.4706, 0.4633], ["O", 0.0555, 0.4357, 0.002], ["O", 0.2063, 0.7864, 0.6694], ["Hf", 0.0398, 0.7879, 0.4168], ["O", 0.1016, 0.5892, 0.7827], ["O", 0.5362, 0.2475, 0.3256], ["O", 0.1684, 0.672, 0.0161], ["O", 0.9873, 0.9645, 0.4571], ["O", 0.2183, 0.3468, 0.839], ["O", 0.3993, 0.2323, 0.6985], ["O", 0.6088, 0.2231, 0.8594], ["La", 0.1685, 0.2578, 0.0495], ["O", 0.5719, 0.0461, 0.6921], ["O", 0.8423, 0.0674, 0.3001], ["O", 0.0444, 0.004, 0.9695], ["O", 0.7098, 0.6309, 0.2445], ["O", 0.6925, 0.7206, 0.9248]]}, "run_times": ["r²SCAN and HSE06 on the channel's crystal in our DFT code (8 atoms): 8 s on 16 vCPUs (Intel Xeon).", "melt, quench and vibrations of the glass with PET-MAD, 6 runs (95 atoms): 2,082 to 2,188 s each on 4 vCPUs (AMD EPYC).", "r²SCAN relaxation of the glass in our DFT code, 6 runs (95 atoms): 188 to 1,425 s each on 16 vCPUs (AMD EPYC, Intel Xeon).", "levels of the glass in our DFT code, once with HSE06 and twice with dielectric-dependent PBE0, 6 runs (95 atoms): 432 to 1,003 s each on 16 vCPUs (AMD EPYC, Intel Xeon).", "melt and quench of the insulator on the channel with PET-MAD, 10 runs (269 atoms): 1,125 to 1,647 s each on 16 vCPUs (AMD EPYC).", "r²SCAN relaxation of the stack in our DFT code, 10 runs (365 atoms): 278 to 501 s each on 16 vCPUs (Intel Xeon)."]}